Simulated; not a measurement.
{"formula": "Sc6SnSi2", "space_group": "Immm", "property": "Bader charges", "method": {"name": "r²SCAN, with Bader's analysis of the density", "program": "our DFT code", "known_error": "In our tests on over 100 crystals, our DFT code's and VASP's mean charges of an element differed by 0.01 e in the median, and by about 0.3 e at most, in perchlorates, where our DFT code's match a calculation with all the electrons."}, "notes": ["Sites are numbered by element in the order of the structure's list, and are given only where an element's atoms differ by 0.05 e or more.", "A Bader charge is not an oxidation state: in a salt it's usually smaller, and in an alloy it also counts how the atoms share the space.", "Our own script averages the atoms' charges, and gives any maximum of the density on a bond between two like atoms of a non-metal or metalloid to those atoms.", "Electrons between the atoms, as in an electride, count as an atom's unless the density has a maximum there.", "The values leave out spin–orbit coupling."], "caution": "The crystal's structure or ground state is in some doubt; see the notes after the results.", "structure": {"cell": {"a": 8.783, "b": 8.848, "c": 9.846}, "sites": [["Sc", "8l", 0, 0.2042, 0.2443], ["Sc", "8m", 0.297, 0, 0.3224], ["Sc", "8n", 0.282, 0.191, 0], ["Sn", "2a", 0, 0, 0], ["Sn", "2c", 0.5, 0.5, 0], ["Si", "4g", 0, 0.3599, 0], ["Si", "4j", 0.5, 0, 0.1205]], "relaxed_in": "r²SCAN", "starting_structure": "a calculated one from the Alexandria database"}, "values": {"mean_charges_e": {"Sc": 1.1, "Sn": -2.39, "Si": -2.12}, "charges_of_unlike_sites_e": {"Sc1": 0.88, "Sc2": 1.17, "Sc3": 1.26, "Sn1": -2.1, "Sn2": -2.68}, "mean_basin_volumes_Å3": {"Sc": 15.7, "Sn": 40.8, "Si": 28.3}}, "ground_state": {"method": "r²SCAN", "program": "our DFT code", "energy_above_hull_meV_per_atom": 51, "magnetic_order": "antiferromagnetic"}, "notes_on_the_results": {"notes": ["The remaining notes are on the crystal's structure and ground state.", "DFT often gives a metal weak moments that the real one lacks, so this one's may not be real."]}, "run_times": {"this_property": ["Our DFT code, r²SCAN single point with Bader charges, 2 runs (36 atoms, 128 k-points, spin-polarised): 2.6 to 4.9 min each on 16 vCPUs (AMD EPYC)."]}}